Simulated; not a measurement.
{"formula": "C11H16Cu3N6OS3", "space_group": "P-1", "property": "band gap", "method": {"name": "HSE06, without phonons or spin–orbit coupling", "program": "dft", "known_error": "In our tests on nine magnetic oxides of copper, HSE06's gap was always wider than the measured one, by 1.4 eV on average."}, "notes": ["Coordinates of k are in the reciprocal axes of the conventional cell.", "The remaining notes are on the crystal's structure and ground state.", "r²SCAN binds monovalent Cu in oxides too weakly against divalent Cu and the metal, by about 0.1 eV for each Cu atom in our test against measurement. So it makes Cu₂O unstable against CuO and Cu, though the real one is stable.", "r²SCAN+rVV10 can choose the wrong magnetic order, or give one to a crystal that really has none."], "values": {"band_gap_eV": 2.21, "gap_type": "indirect, but nearly direct", "valence_top_at": "zone-boundary point k = (0, 0.5, 0)", "conduction_bottom_at": "zone-boundary point k = (0, 0.5, −0.5)", "least_direct_gap_eV": 2.22, "least_direct_gap_at": "zone-boundary point k = (0, 0.5, 0)", "sizes_of_the_largest_moments_within_atomic_spheres_μB": {"Cu": 0.66}}, "structure": {"cell": {"a": 9.746, "b": 9.982, "c": 10.398, "alpha": 96.26, "beta": 102.42, "gamma": 114.22}, "sites": [["Cu", "2i", 0.0893, 0.2016, 0.0628], ["Cu", "2i", 0.3576, 0.8896, 0.4517], ["Cu", "2i", 0.3958, 0.0741, 0.9902], ["C", "2i", 0.0427, 0.1028, 0.6472], ["C", "2i", 0.0891, 0.1686, 0.7933], ["C", "2i", 0.0945, 0.3507, 0.3289], ["C", "2i", 0.187, 0.3273, 0.8563], ["C", "2i", 0.2225, 0.5116, 0.19], ["C", "2i", 0.2354, 0.8482, 0.1485], ["C", "2i", 0.2702, 0.4331, 0.7776], ["C", "2i", 0.2879, 0.5135, 0.0695], ["C", "2i", 0.3415, 0.3693, 0.3063], ["C", "2i", 0.4, 0.1215, 0.7097], ["C", "2i", 0.3953, 0.7897, 0.7259], ["O", "2i", 0.0527, 0.0573, 0.1733], ["N", "2i", 0.0422, 0.0841, 0.8781], ["N", "2i", 0.1934, 0.3656, 0.9809], ["N", "2i", 0.1935, 0.3704, 0.2374], ["N", "2i", 0.2586, 0.8551, 0.2647], ["N", "2i", 0.3953, 0.1144, 0.8205], ["N", "2i", 0.4881, 0.8285, 0.8321], ["H", "2i", 0.0145, 0.6473, 0.7215], ["H", "2i", 0.0853, 0.9512, 0.3931], ["H", "2i", 0.0815, 0.0156, 0.631], ["H", "2i", 0.0929, 0.1872, 0.5909], ["H", "2i", 0.0668, 0.2418, 0.3554], ["H", "2i", 0.1092, 0.514, 0.1585], ["H", "2i", 0.1554, 0.4409, 0.4206], ["H", "2i", 0.1864, 0.453, 0.7031], ["H", "2i", 0.2829, 0.604, 0.0209], ["H", "2i", 0.3006, 0.6097, 0.2726], ["H", "2i", 0.3272, 0.3844, 0.7206], ["H", "2i", 0.3566, 0.5418, 0.842], ["H", "2i", 0.3146, 0.2631, 0.3379], ["H", "2i", 0.4115, 0.5356, 0.1008], ["H", "2i", 0.4064, 0.4634, 0.395], ["H", "2i", 0.4135, 0.3778, 0.238], ["S", "2i", 0.201, 0.8395, 0.9851], ["S", "2i", 0.2596, 0.7258, 0.5806], ["S", "2i", 0.4053, 0.1329, 0.5543]], "relaxed_in": "r²SCAN+rVV10", "starting_structure": "a measured one from the Crystallography Open Database"}, "ground_state": {"method": "r²SCAN+rVV10", "program": "dft", "energy_above_hull_meV_per_atom": 258, "band_gap_eV": 0.81, "magnetic_order": "antiferromagnetic"}, "notes_on_the_results": {"notes": ["The remaining notes are on the crystal's structure and ground state.", "Its volume ends 6% smaller than in the measured structure from which it began. The calculation leaves out thermal and zero-point expansion."]}, "run_times": {"this_property": ["HSE06 single point with band energies (80 atoms, 8 k-points, bands at 7 k-points, spin-polarised): 3.0 min on 32 vCPUs (AMD EPYC)."]}}